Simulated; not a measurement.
{"formula": "BaLa(BO3)2", "space_group": "C2/c", "property": "electric field gradients and quadrupole couplings", "method": {"name": "r²SCAN", "program": "dft", "known_error": "In our tests on 74 crystals, none a known magnet or with a U, 83 quadrupole couplings lay typically 10% from the measured ones, but small ones can be far off, and in four salts with nearly degenerate d orbitals Fe's Mössbauer splittings were mostly 1.6 to 3 times too large."}, "notes": ["The gradients are for atoms at rest. Vzz is the tensor's principal value of largest size. A coupling is the size of eQVzz/h, for the isotope's tabulated quadrupole moment Q (Stone, IAEA, INDC(NDS)-0833, 2021). A site's number counts its element's sites in the structure's order.", "The gradients are those of the magnetic state, whose order, uneven filling of the orbitals or slight distortion can give a site a gradient or an asymmetry that the structure's symmetry forbids. Where it makes a site's atoms differ, the largest is given. An NQR line leaves out the hyperfine field of that order, which would split it.", "The remaining notes are on the crystal's structure and ground state.", "r²SCAN can give a metal moments that are too large, or that the real one lacks, and can choose the wrong order."], "caution": "Some of these results are doubtful; see the notes after them.", "values": {"sites": {"Ba": {"Vzz_1e21_V_per_m2": -3.71, "asymmetry": 0.68, "isotope": "137Ba", "quadrupole_coupling_size_MHz": 21.2, "highest_NQR_line_MHz": 11.4}, "La": {"Vzz_1e21_V_per_m2": -8.15, "asymmetry": 0.6, "isotope": "139La", "quadrupole_coupling_size_MHz": 40.6, "highest_NQR_line_MHz": 8.37}, "B": {"Vzz_1e21_V_per_m2": 2.64, "asymmetry": 0.09, "Vzz_axis": "at 88° to its shortest bond (to O)", "isotope": "11B", "quadrupole_coupling_size_MHz": 2.6, "highest_NQR_line_MHz": 1.3}, "O1": {"Vzz_1e21_V_per_m2": 2.64, "asymmetry": 0.91, "isotope": "17O", "quadrupole_coupling_size_MHz": 1.63, "highest_NQR_line_MHz": 0.438}, "O2": {"Vzz_1e21_V_per_m2": -2.19, "asymmetry": 0.97, "isotope": "17O", "quadrupole_coupling_size_MHz": 1.35, "highest_NQR_line_MHz": 0.36}, "O3": {"Vzz_1e21_V_per_m2": -2.5, "asymmetry": 0.5, "isotope": "17O", "quadrupole_coupling_size_MHz": 1.55, "highest_NQR_line_MHz": 0.444}}}, "structure": {"cell": {"a": 8.68, "b": 10.184, "c": 7.107, "beta": 111.39}, "sites": [["Ba", "4e", 0, 0.1441, 0.25], ["La", "4e", 0, 0.5973, 0.25], ["B", "8f", 0.2466, 0.3814, 0.2698], ["O", "8f", 0.0952, 0.3853, 0.1147], ["O", "8f", 0.1691, 0.2338, 0.679], ["O", "8f", 0.1995, 0.0072, 0.6185]], "relaxed_in": "r²SCAN", "starting_structure": "a calculated one from the Alexandria database"}, "ground_state": {"method": "r²SCAN", "program": "dft", "energy_above_hull_meV_per_atom": 89, "magnetic_order": "ferromagnetic", "kind_of_order_is_decided_in_this_method": false}, "notes_on_the_results": {"notes": ["Among the atoms of B, Vzz lies along 2 different directions.", "By Löwdin's projections, B's p orbital along the axis of Vzz holds 0.55 electrons, and the two across it 0.65 each on average. These counts move charge from anions to cations, so they compare only between sites with like neighbours, and to about 0.03 electron. In our tests an imbalance of under 0.2 electron followed the gradient poorly.", "At Ba, La, O1, O2 and O3, a coarser mesh of k-points may change the gradient by up to a quarter, or by 0.04 × 10²¹ V/m² where it is small.", "Where the asymmetry is near 1, Vzz's sign and axis say little.", "The remaining notes are on the crystal's structure and ground state.", "The magnetic order is undecided, since a rougher run with opposed spins, which are slight within the atomic spheres, ended near or below parallel spins and wasn't followed up.", "The crystal's carriers and moments are those of holes in its anions' p bands. A functional without exact exchange spreads such holes too far, and so can a hybrid on the same symmetric structure. A real crystal would probably trap them, on single anions or in bonds between two, and not be a magnetic metal."]}, "run_times": {"this_property": ["r²SCAN single point with electric field gradients, 2 runs (20 atoms, spin-polarised): 52 s (324 k-points) and 86 s (700 k-points) on 16 vCPUs (AMD EPYC).", "r²SCAN single point (20 atoms, 324 k-points, spin-polarised): 59 s on 16 vCPUs (AMD EPYC).", "Together these used 53 vCPU-minutes."]}}